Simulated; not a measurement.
{"series": "Monolayers with Se on the site of an anion beside a vacancy on the site of an anion in the same plane of atoms", "what_changes": "the host", "about": "These values are gathered from the members' own records, and the series may have further members that aren't given here. A pair of members is compared in the methods that have both. The methods disagree on it if two put it in opposite orders, each by more than any stated margin, and it's otherwise too close to tell if one is within that margin. Signs are counted likewise. A percentage is null where the mean size is within the margin. Agreement between methods doesn't show that they're right.", "quantities": [{"quantity": "the neutral defect's formation energy, with every element from its own phase, in eV", "methods_and_checks": ["Plane-wave DFT, of single defects or pairs in free-standing monolayers, in cells of 72 to 252 sites at Γ, with no spin–orbit coupling. Each charge's lowest shape and spin was searched for, and charged cells are corrected to a lone defect. HSE06, r²SCAN+rVV10 and rev-vdW-DF2 are relaxed on their own lattices. The screened hybrid, whose exact exchange follows the sheet's screening, is a single point on HSE06's structure. X_Y is X on a site of Y, v a vacancy, ad an adatom and i an interstitial. The levels missed their lab check, by about 15% of the gap against 12 that were measured on substrates, and ordered those no better than chance. HSE06's type of doping was right in 24 of 26 cases. No formation energy was checked against a measurement."], "members": [{"member": "Se_S–v_S in MoS₂", "HSE06": 3.21, "r²SCAN+rVV10": 3.32, "rev-vdW-DF2": 3.23}, {"member": "Se_S–v_S in WS₂", "HSE06": 3.44, "r²SCAN+rVV10": 3.54, "rev-vdW-DF2": 3.43}, {"member": "Se_Te–v_Te in MoTe₂", "HSE06": 2.06, "r²SCAN+rVV10": 1.98, "rev-vdW-DF2": 1.81}, {"member": "Se_S–v_S in HfS₂", "note": "A carrier spreads over the cell, so this value depends on the cell's size. In r²SCAN+rVV10 it moves by +0.25 eV from Γ to the zone's boundary.", "HSE06": 4.36, "r²SCAN+rVV10": 4.31, "rev-vdW-DF2": 3.74}, {"member": "Se_S–v_S in SnS₂", "HSE06": 1.95, "r²SCAN+rVV10": 2.22, "rev-vdW-DF2": 1.72}], "agreement": {"margin": 0.1, "all methods": {"on_each_member's_sign": {"agree": 5, "disagree": 0}, "on_each_pair's_order": {"agree": 9, "disagree": 1}}, "r²SCAN+rVV10 against HSE06": {"on_each_member's_sign": {"agree": 5, "disagree": 0}, "on_each_pair's_order": {"agree": 9, "disagree": 1}, "mean_difference": 0.07, "mean_absolute_difference_as_percent_of_the_mean_size": 4.1, "mean_absolute_difference_in_changes_between_members_as_percent_of_their_mean_size": 13.9}, "rev-vdW-DF2 against HSE06": {"on_each_member's_sign": {"agree": 5, "disagree": 0}, "on_each_pair's_order": {"agree": 9, "disagree": 0, "too_close_to_tell": 1}, "mean_difference": -0.218, "mean_absolute_difference_as_percent_of_the_mean_size": 7.5, "mean_absolute_difference_in_changes_between_members_as_percent_of_their_mean_size": 24.5}}}, {"quantity": "the (+1/0) level, in eV above the middle of each method's own gap", "methods_and_checks": ["Plane-wave DFT, of single defects or pairs in free-standing monolayers, in cells of 72 to 252 sites at Γ, with no spin–orbit coupling. Each charge's lowest shape and spin was searched for, and charged cells are corrected to a lone defect. HSE06, r²SCAN+rVV10 and rev-vdW-DF2 are relaxed on their own lattices. The screened hybrid, whose exact exchange follows the sheet's screening, is a single point on HSE06's structure. X_Y is X on a site of Y, v a vacancy, ad an adatom and i an interstitial. The levels missed their lab check, by about 15% of the gap against 12 that were measured on substrates, and ordered those no better than chance. HSE06's type of doping was right in 24 of 26 cases. No formation energy was checked against a measurement."], "members": [{"member": "Se_S–v_S in MoS₂", "note": "HSE06's gap is 2.22 eV.", "HSE06": -1.28, "screened hybrid": -1.26}, {"member": "Se_S–v_S in WS₂", "note": "No such level was found in or near the gap."}, {"member": "Se_Te–v_Te in MoTe₂", "note": "HSE06's gap is 1.57 eV.", "HSE06": -0.99, "screened hybrid": -0.98, "r²SCAN+rVV10": -0.93}, {"member": "Se_S–v_S in HfS₂", "note": "HSE06's gap is 2.18 eV. A carrier spreads over the cell, so this is a shallow, band-like level whose depth is mostly set by the cell's size, above all in the screened hybrid. In r²SCAN+rVV10 it moves by +0.09 eV from Γ to the zone's boundary.", "HSE06": 0.82, "screened hybrid": 0.85, "r²SCAN+rVV10": 0.58, "rev-vdW-DF2": 0.39}, {"member": "Se_S–v_S in SnS₂", "note": "HSE06's gap is 2.52 eV.", "HSE06": 0.07, "screened hybrid": 0.1, "r²SCAN+rVV10": 0.03, "rev-vdW-DF2": -0.09}], "agreement": {"margin": 0.1, "all methods": {"on_each_member's_sign": {"agree": 3, "disagree": 0, "too_close_to_tell": 1}, "on_each_pair's_order": {"agree": 6, "disagree": 0}}, "screened hybrid against HSE06": {"on_each_member's_sign": {"agree": 3, "disagree": 0, "too_close_to_tell": 1}, "on_each_pair's_order": {"agree": 6, "disagree": 0}, "mean_difference": 0.0225, "mean_absolute_difference_as_percent_of_the_mean_size": 2.8, "mean_absolute_difference_in_changes_between_members_as_percent_of_their_mean_size": 1.0}, "r²SCAN+rVV10 against HSE06": {"on_each_member's_sign": {"agree": 2, "disagree": 0, "too_close_to_tell": 1}, "on_each_pair's_order": {"agree": 3, "disagree": 0}, "mean_difference": -0.0733, "mean_absolute_difference_as_percent_of_the_mean_size": 18.1, "mean_absolute_difference_in_changes_between_members_as_percent_of_their_mean_size": 16.6}, "rev-vdW-DF2 against HSE06": {"on_each_member's_sign": {"agree": 1, "disagree": 0, "too_close_to_tell": 1}, "on_each_pair's_order": {"agree": 1, "disagree": 0}, "mean_difference": -0.295, "mean_absolute_difference_as_percent_of_the_mean_size": 66.3, "mean_absolute_difference_in_changes_between_members_as_percent_of_their_mean_size": 36.0}}}, {"quantity": "the (0/-1) level, in eV above the middle of each method's own gap", "methods_and_checks": ["Plane-wave DFT, of single defects or pairs in free-standing monolayers, in cells of 72 to 252 sites at Γ, with no spin–orbit coupling. Each charge's lowest shape and spin was searched for, and charged cells are corrected to a lone defect. HSE06, r²SCAN+rVV10 and rev-vdW-DF2 are relaxed on their own lattices. The screened hybrid, whose exact exchange follows the sheet's screening, is a single point on HSE06's structure. X_Y is X on a site of Y, v a vacancy, ad an adatom and i an interstitial. The levels missed their lab check, by about 15% of the gap against 12 that were measured on substrates, and ordered those no better than chance. HSE06's type of doping was right in 24 of 26 cases. No formation energy was checked against a measurement."], "members": [{"member": "Se_S–v_S in MoS₂", "note": "HSE06's gap is 2.22 eV.", "HSE06": 0.63, "screened hybrid": 0.67, "r²SCAN+rVV10": 0.66, "rev-vdW-DF2": 0.72}, {"member": "Se_S–v_S in WS₂", "note": "HSE06's gap is 2.36 eV.", "HSE06": 0.81, "screened hybrid": 0.81, "r²SCAN+rVV10": 0.8, "rev-vdW-DF2": 0.81}, {"member": "Se_Te–v_Te in MoTe₂", "note": "HSE06's gap is 1.57 eV.", "HSE06": 0.22, "screened hybrid": 0.35, "r²SCAN+rVV10": 0.36, "rev-vdW-DF2": 0.49}, {"member": "Se_S–v_S in HfS₂", "note": "No such level was found in or near the gap."}, {"member": "Se_S–v_S in SnS₂", "note": "HSE06's gap is 2.52 eV.", "HSE06": 1.35, "screened hybrid": 1.33, "r²SCAN+rVV10": 1.19}], "agreement": {"margin": 0.1, "all methods": {"on_each_member's_sign": {"agree": 4, "disagree": 0}, "on_each_pair's_order": {"agree": 5, "disagree": 0, "too_close_to_tell": 1}}, "screened hybrid against HSE06": {"on_each_member's_sign": {"agree": 4, "disagree": 0}, "on_each_pair's_order": {"agree": 6, "disagree": 0}, "mean_difference": 0.0375, "mean_absolute_difference_as_percent_of_the_mean_size": 6.3, "mean_absolute_difference_in_changes_between_members_as_percent_of_their_mean_size": 13.7}, "r²SCAN+rVV10 against HSE06": {"on_each_member's_sign": {"agree": 4, "disagree": 0}, "on_each_pair's_order": {"agree": 6, "disagree": 0}, "mean_difference": 0.0, "mean_absolute_difference_as_percent_of_the_mean_size": 11.3, "mean_absolute_difference_in_changes_between_members_as_percent_of_their_mean_size": 26.3}, "rev-vdW-DF2 against HSE06": {"on_each_member's_sign": {"agree": 3, "disagree": 0}, "on_each_pair's_order": {"agree": 2, "disagree": 0, "too_close_to_tell": 1}, "mean_difference": 0.12, "mean_absolute_difference_as_percent_of_the_mean_size": 21.7, "mean_absolute_difference_in_changes_between_members_as_percent_of_their_mean_size": 45.8}}}]}